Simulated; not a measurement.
{"material": "amorphous In₅₉Ga₂₂Al₁₉ oxide", "family": "amorphous oxide semiconductors", "design": {"base": "In", "second": "Ga", "second_percent": 22, "third": "Al", "third_percent": 19, "fourth": null, "fourth_percent": 0}, "nominal_atomic_percent": {"Al": 7.6, "Ga": 8.8, "In": 23.6, "O": 60.0}, "method": "One cell of this glass, which learned potentials quenched from the melt and DFT then relaxed. One cell's values scatter about the glass's. Springs kept the hot anions from pairing. So fast a quench leaves more disorder than a real glass has, and the composition may really crystallise or unmix. VASP then calculated the cells in r²SCAN+rVV10 at one k-point, without spin. A cell counts as relaxed if no force is over 0.15 eV/Å. A learned potential proposes how the ions follow a strain or a field, and directions in which it slides are pinned. That can leave one cell's modulus a fifth too high. The moduli are Voigt's averages, an upper bound. Neighbours are counted within 1.32 times the cation's usual distance to its three nearest anions, and their means are over the cations. The mean bond length averages each kind of bond's median. The formation energy is from the elements' crystals and molecules, whose runs had their own cutoff and k-meshes, with no correction. The electrons' responses are plain r²SCAN's. ε∞ is from our DFT code, by perturbation theory on a 3×3×3 mesh, with the cells as VASP had relaxed them. The ions' part of κ is VASP's, with Born charges from a finite field at one k-point. The spectrum is VASP's, of independent electrons on a 3×3×3 mesh, with the empty bands raised by HSE06's shift. Tauc's line is fitted where α is 30,000 to 200,000 per cm, and no gap is given where it ends well below the cells' lowest transitions. The index is at 633 nm, from our DFT code's ε∞, with that spectrum's dispersion.", "check_against_measurements": {"summary": "Against measurements on dense films and bulk glasses of oxides and oxynitrides, this method's mean error, and its root-mean-square error in a change, were: density 1% low and 5% (45 cases); Young's modulus 18% low and 21% (29 cases); index 1% high and 3% (34 cases); dielectric constant κ 3% low and 37% (76 cases); Tauc gap 13% low and 23% (31 cases, and 1 with no value). Over amorphous materials of all sorts, they were 1% high and 2% for 50 bond lengths, and 1% high and 13% for 53 coordination numbers. No formation energy or thermal conductivity was compared. Those cases had ε∞ from VASP's finite field at one k-point, so the index and κ with our DFT code's ε∞ haven't been compared with measurements.", "properties": {"density": {"bar": "met", "least_change_taken_as_resolved": "12%"}, "Young's modulus": {"bar": "missed, with an error in a change of 21% (23% among films), against a bar of 11% and 64% for predicting no change", "least_change_taken_as_resolved": "26%"}, "refractive index": {"bar": "missed, with an error in a change of 4.1% among films, against a bar of 3.5% and 19% for predicting no change", "least_change_taken_as_resolved": "7%"}, "dielectric constant κ": {"bar": "missed, with an error in a change of 37% (45% among films), against a bar of 15% and 90% for predicting no change", "least_change_taken_as_resolved": "57%"}, "mean bond length": {"bar": "missed, with an error in a change of 2.7% among films, against a bar of 2% and 22% for predicting no change", "least_change_taken_as_resolved": "4%"}, "mean coordination number": {"bar": "missed, with an error in a change of 13% (15% among films), against a bar of 10% and 69% for predicting no change", "least_change_taken_as_resolved": "17%"}}}, "atoms_in_the_cell": {"Al": 8, "Ga": 9, "In": 23, "O": 60}, "density_g_per_cm3": 5.842, "youngs_modulus_gpa": 115.203, "mean_coordination": 5.075, "mean_bond_length_angstrom": 2.039, "formation_energy_ev_per_atom": -2.105, "static_dielectric_constant": 12.286, "refractive_index": 2.016, "bulk_modulus_gpa": 107.027, "shear_modulus_gpa": 43.618, "electronic_dielectric_constant": 3.897, "hse06_gap_between_levels_at_gamma_ev": 2.496, "failures": [], "structure_from_the_learned_potential": {"cubic_cell_side_angstrom": 10.836, "positions_angstrom": {"Al": [[5.319, 10.6, 3.394], [10.784, 3.6, 8.569], [7.048, 2.218, 8.646], [9.639, 4.799, 3.536], [5.463, 9.583, 8.232], [7.082, 3.501, 0.945], [10.163, 9.132, 6.586], [1.951, 7.711, 4.348]], "Ga": [[4.067, 3.509, 8.318], [8.48, 1.348, 0.024], [6.035, 4.732, 3.589], [7.786, 6.553, 1.652], [7.642, 7.697, 9.395], [1.294, 2.979, 2.824], [7.539, 3.655, 5.71], [2.468, 3.316, 10.647], [9.843, 0.503, 8.494]], "In": [[9.777, 8.989, 2.942], [8.463, 5.193, 8.301], [4.219, 2.245, 2.471], [7.88, 1.12, 2.944], [0.281, 6.384, 6.507], [3.361, 0.334, 10.07], [2.632, 8.716, 7.061], [5.606, 6.512, 6.925], [3.267, 4.578, 5.344], [5.437, 6.027, 0.068], [0.403, 0.108, 1.158], [1.94, 1.367, 7.309], [2.421, 8.015, 1.269], [6.223, 9.78, 0.783], [2.682, 6.1, 9.322], [2.165, 10.556, 4.055], [4.921, 7.571, 3.764], [5.024, 1.6, 5.994], [8.317, 7.004, 5.074], [10.117, 1.369, 5.034], [7.436, 9.827, 6.039], [0.039, 8.224, 9.827], [10.62, 5.111, 0.279]], "O": [[3.905, 5.209, 7.512], [2.927, 3.495, 3.55], [9.876, 0.287, 3.13], [7.448, 5.5, 6.406], [9.414, 7.533, 7.035], [6.797, 10.685, 4.255], [6.563, 6.203, 8.879], [1.342, 4.341, 9.406], [5.801, 3.261, 5.017], [1.139, 8.889, 3.16], [5.725, 0.831, 2.052], [8.005, 10.726, 1.088], [8.107, 0.846, 9.023], [9.525, 3.96, 9.758], [7.146, 8.976, 8.214], [1.218, 3.752, 1.147], [4.506, 8.144, 7.764], [0.049, 1.98, 7.886], [3.293, 8.86, 4.933], [9.339, 10.83, 6.643], [10.337, 4.685, 7.29], [1.141, 6.746, 0.081], [6.945, 7.841, 0.297], [4.07, 0.731, 4.2], [1.463, 7.328, 8.212], [9.177, 9.01, 5.006], [5.186, 10.228, 9.868], [2.102, 9.873, 0.283], [5.759, 3.603, 2.137], [2.062, 6.253, 5.421], [4.952, 5.712, 4.839], [2.817, 2.215, 9.069], [8.272, 2.143, 4.85], [7.924, 3.22, 7.513], [3.837, 7.251, 10.681], [7.89, 4.715, 3.996], [4.933, 9.196, 2.43], [6.865, 2.553, 10.351], [6.389, 7.948, 5.415], [1.596, 1.133, 2.572], [10.649, 3.352, 3.813], [10.37, 9.058, 0.891], [9.252, 6.848, 9.717], [3.274, 2.79, 6.495], [2.965, 10.545, 8.002], [5.436, 2.353, 7.985], [3.972, 4.454, 10.099], [9.487, 5.54, 1.928], [0.888, 8.573, 5.83], [1.159, 0.743, 5.508], [10.295, 1.052, 10.418], [8.45, 2.575, 1.553], [8.153, 7.747, 2.96], [10.714, 9.679, 8.346], [5.954, 6.267, 2.397], [5.712, 10.702, 6.871], [10.168, 6.115, 4.578], [7.279, 5.162, 0.46], [2.96, 7.036, 2.991], [3.353, 1.913, 0.653]]}}, "structure_relaxed_by_dft": {"cubic_cell_side_angstrom": 10.81, "positions_angstrom": {"Al": [[5.297, 10.572, 3.381], [10.767, 3.59, 8.539], [7.007, 2.174, 8.633], [9.629, 4.801, 3.53], [5.439, 9.559, 8.213], [7.074, 3.493, 0.939], [10.142, 9.115, 6.561], [1.936, 7.679, 4.336]], "Ga": [[4.038, 3.497, 8.297], [8.477, 1.351, 0.023], [6.017, 4.729, 3.578], [7.78, 6.548, 1.646], [7.641, 7.67, 9.367], [1.284, 2.97, 2.816], [7.513, 3.648, 5.699], [2.452, 3.317, 10.624], [9.824, 0.503, 8.469]], "In": [[9.747, 8.978, 2.931], [8.416, 5.144, 8.303], [4.211, 2.243, 2.466], [7.872, 1.121, 2.941], [0.273, 6.366, 6.511], [3.361, 0.342, 10.05], [2.621, 8.7, 7.039], [5.59, 6.501, 6.914], [3.258, 4.571, 5.331], [5.426, 6.002, 0.082], [0.413, 0.11, 1.154], [1.938, 1.349, 7.293], [2.435, 7.995, 1.274], [6.224, 9.76, 0.78], [2.696, 6.106, 9.292], [2.155, 10.522, 4.047], [4.899, 7.554, 3.757], [5.003, 1.591, 5.976], [8.29, 6.981, 5.061], [10.095, 1.382, 5.049], [7.416, 9.799, 6.021], [0.06, 8.212, 9.798], [10.58, 5.125, 0.256]], "O": [[3.891, 5.205, 7.496], [2.922, 3.508, 3.531], [9.872, 0.301, 3.14], [7.428, 5.481, 6.399], [9.386, 7.524, 7.034], [6.773, 10.667, 4.249], [6.541, 6.178, 8.864], [1.342, 4.357, 9.359], [5.772, 3.252, 4.991], [1.137, 8.857, 3.139], [5.717, 0.826, 2.039], [8.011, 10.699, 1.101], [8.077, 0.809, 9.008], [9.503, 3.914, 9.736], [7.119, 8.943, 8.184], [1.178, 3.735, 1.133], [4.483, 8.118, 7.757], [0.04, 1.982, 7.828], [3.294, 8.829, 4.915], [9.309, 10.805, 6.623], [10.284, 4.66, 7.257], [1.159, 6.735, 0.086], [6.948, 7.825, 0.299], [4.053, 0.729, 4.192], [1.453, 7.319, 8.19], [9.152, 8.984, 4.992], [5.187, 10.211, 9.847], [2.108, 9.849, 0.283], [5.754, 3.593, 2.124], [2.05, 6.236, 5.421], [4.942, 5.707, 4.841], [2.777, 2.206, 9.049], [8.245, 2.141, 4.837], [7.875, 3.184, 7.501], [3.849, 7.253, 10.657], [7.879, 4.727, 3.986], [4.896, 9.172, 2.412], [6.84, 2.537, 10.331], [6.364, 7.931, 5.405], [1.612, 1.128, 2.567], [10.629, 3.351, 3.837], [10.338, 9.038, 0.875], [9.257, 6.805, 9.705], [3.252, 2.787, 6.475], [2.988, 10.515, 7.984], [5.396, 2.318, 7.976], [3.966, 4.447, 10.088], [9.479, 5.547, 1.926], [0.89, 8.564, 5.8], [1.162, 0.739, 5.497], [10.3, 1.056, 10.372], [8.451, 2.583, 1.555], [8.112, 7.747, 2.964], [10.721, 9.661, 8.309], [5.929, 6.259, 2.377], [5.698, 10.678, 6.857], [10.164, 6.122, 4.565], [7.284, 5.147, 0.447], [2.95, 6.987, 2.987], [3.357, 1.913, 0.65]]}}, "run_times": ["r²SCAN response to a field in our DFT code, 4 runs (100 atoms): 25 to 30 s each on one H100."]}